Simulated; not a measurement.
{"film": "amorphous Ga₂O₃", "defect": "one added H", "series": "Added H atoms in amorphous Ga₂O₃, from site to site", "method": "Plane-wave PAW DFT in our DFT code, at the one k-point (¼, ¼, ¼) and at the film's own fixed lattice. r²SCAN found the structures, with the middle of a smooth cutoff at 330 eV in the searches and then at 540 eV. HSE06, DD-PBE0 and HISS are single points at those structures, at 510 eV. DD-PBE0 has 1/ε∞ = 0.307 of exact exchange, by the film's calculated ε∞, and HISS is a double range-separated hybrid. An even number of electrons was relaxed without spin, and then tested for a lower magnetic state in r²SCAN, but in the hybrids only at saddles with a narrow gap. \"HSE06, relaxed\" is no single point, but has each structure converged again in HSE06. At each charge DFT relaxed starting structures about the site, and for a full shell that stayed there a learned potential proposed more. The lowest form at the site was taken, which needn't be the lowest in the cell. Where hops were searched, it then settled, step by step, into any lower minimum that it reaches with its electrons kept, either over less than 0.2 eV or, if that minimum is no hop away, by a way no higher than its lowest hop. Values are for the settled form unless they say otherwise. H was searched throughout one sphere, of radius 3.5 Å about an O, so its forms lie at different places. At +1 it's a hydroxyl. At −1 it was searched as H⁻ on metal, and separately as a hydroxyl beside two electrons that metals trap within 4.2 Å of the H, and a level takes the lower of those in each method unless it says otherwise. That second search mostly began by drawing two metals together as the O between them made way. It had no learned potential, hops or settling, so how fast its form arises is unknown, and charge 0 wasn't started from it. A formation energy has the Fermi level at the conduction edge, counts O from ½O₂ and H from ½H₂ at rest, and has Kumagai and Oba's correction for a charge's images. A level (q/q′) is the Fermi level at which those charges tie. Levels are counted from the same method's conduction edge in the perfect cell, with its atoms at rest, so a negative one is in the gap and a positive one in the band. That edge is at Γ, from a 2×2×2 mesh. Electrons that spread over more than a quarter of the atoms are the band's, and give no value. Atoms' shares and charges, lengths and harmonic wavenumbers are r²SCAN's. A free energy adds the ideal gas and three modes for each atom that comes or goes, and no other change in the film's vibrations or edges. To see whether the glass itself had relaxed, each full shell's form was undone, with any missing O put back in the best of up to 25 holes. A form one hop away wasn't, and may include such a gain. It's the end of one of the lowest few hops, and others may end lower. In, Ga and Zn count as bonded to O within 2.65, 2.35 and 2.5 Å, and to H within 2.45, 2.2 and 2.25. A bond to O is broken or made if it passes that by 0.15 Å on both sides. Coordinates are in Å from the O, the vacant site, the H or the middle of two H.", "film's_making": "The film is modelled by 8 cubic, periodic and stoichiometric cells of 180 atoms, with no surface and no hydrogen of their own. A learned potential cooled each from a melt, at 10 K/ps from 1,900 to 700 K, at no pressure. r²SCAN relaxed the cells to zero pressure, though a cube keeps a shear stress of about 1 GPa, and aged them: it put a vacancy (neutral, and +2) or a proton at each O, or a hydride beside each metal atom, relaxed, undid that and relaxed again, and kept any form that was over 0.04 eV lower with no O–O or metal–metal bond. A wider search can still find lower ones. A sputtered or ALD film isn't made so, and its structure may differ.", "known_errors": "At 34 sites r²SCAN's search was repeated with twice the effort and another seed. Of their 60 forms, 49 kept their energy within 0.05 eV. Seven came out lower, by up to 0.4 eV (about 30% of r²SCAN's gap), and four higher, by up to 0.75. Forms in five compositions were relaxed again in cells eight times as large, in r²SCAN at the lower cutoff and with no new search. Some bare vacancies then gave their electrons to the band, and fell by 0.4 to 1.5 eV (30% of r²SCAN's gap or more), so the small cell can hold forms that a film wouldn't. They were all three neutral ones whose filled level lay within 0.3 eV of the conduction edge, three of 13 from there to 0.7, and seven of nine at +1 within 0.6, but none of 13 deeper forms. With electrons kept at the defect, 39 levels moved by 0.05 eV (root mean square; 4% of that gap), and 81 formation energies by 0.06, but 20 others, in which more than five atoms move over 0.5 Å, by 0.18 (15%). At the same structures, 16 r²SCAN levels differed in VASP by 0.04 eV, and 40 formation energies by 0.07 (root mean squares; 3 and 5% of the gap). From each method's conduction edge, 29 levels lay on average 0.57 eV higher in r²SCAN than in the RPA with G₀W₀'s edge, and 0.40 higher in HSE06 (19 and 14% of G₀W₀'s gap). DD-PBE0's and HISS's differed from the RPA's by 2 and 5% of it (root mean squares), though their gaps are 17% wider. Those tests were made before the hydroxyl was searched at −1. With about twice the starts its energy stayed within 0.05 eV at 17 of 24 sites, fell at six, by up to 0.3 eV (about 25% of r²SCAN's gap), and rose at one, by 0.4. A site then also starts from the whole cell's other minima, which lowered about one in eight, by a median of 0.3 eV and up to 1.2. Others may be missed by as much. In cells eight times as large, 20 forms with two electrons trapped beside one H were relaxed again too. Five of the nine whose filled level lay over r²SCAN's conduction edge or within 0.3 eV of it gave them to the band, but none of 11 deeper ones. With their electrons kept, their levels moved by 0.05 eV (root mean square; 3% of r²SCAN's gap). With the hydroxyl, 13 r²SCAN levels differed in VASP by 0.02 eV (2% of the gap), and 11 lay on average 0.57 eV over the RPA's, HSE06's 0.36 over, DD-PBE0's 0.04 under and HISS's 0.06 over (19, 12, 1 and 2% of G₀W₀'s gap). The correction for images puts its whole charge at the H, which by a model of two point charges lowers its level by about 0.02 eV.", "lab_check": "We found no measured thermodynamic level or formation energy of this defect in an amorphous film, so those and their trends with composition are unchecked. r²SCAN and HSE06 make H a shallow donor in crystalline ZnO, In₂O₃ and β-Ga₂O₃, as H or muonium is observed to be, while DD-PBE0 and HISS put its (+1/−1) level 0.3 eV under β-Ga₂O₃'s conduction edge. In dense amorphous InGaZnO₄ each method makes the lowest H⁺ stabler than the lowest H⁻ up to the conduction edge, in all eight cells, and in HSE06 no neutral atom was stable at any of 58 sites, as measured carriers and muons imply. A hydroxyl beside two trapped electrons, which was searched after that check, is stabler than the cell's lowest H⁺ at the edge in one of them in DD-PBE0 and HISS, and in none in r²SCAN or HSE06. With no bar set, H⁻'s filled level there (at the 50 or so sites where it stood out from the valence band) was on average 27% shallower in HSE06 than a measured state that grows with H but may be OH's, and 3 to 6% deeper in HISS and DD-PBE0. Five of hydrogen's harmonic wavenumbers in crystalline ZnO and In₂O₃ were 5.3% from measured ones in r²SCAN (root mean square, with the stretches' anharmonicity taken out), which just misses our bar of 5%. HSE06's gap of amorphous InGaZnO₄ is 21% under measured ones, and DD-PBE0's and HISS's are 8 to 9% over.", "cell": {"atoms": "Ga72 O108", "side_Å": 12.82, "film's_density_g/cm³": 5.26}, "site": "cell 4, site 104, an O that was chosen at random, apart from its cell's others", "cell's_gap_eV": {"r²SCAN": 2.46, "HSE06": 3.62, "DD-PBE0": 4.93, "HISS": 4.68, "HSE06, relaxed": 3.64}, "calculated_static_permittivity_in_the_correction": 11.1, "charges": [{"charge": "+1", "starting_structures": "61, of which 13 went to another place or bonding", "hydrogen_is": "a hydroxyl", "hydrogen": [{"nearest_O_Å": 1.008, "next_O_Å": 1.52, "between_those_O_Å": 2.52, "nearest_O's_metals": "Ga at 1.85 Å (4 O), Ga at 1.94 Å (5 O)", "Bader_charge_e": 0.63}], "from_the_chosen_site_Å": 3.23, "film's_change": {"furthest_move": "O by 1.93 Å", "move_over_0.5_Å": "3 O and 3 Ga", "bonds_broken": "5 Ga–O", "bonds_made": "2 Ga–O"}, "atoms_within_3.5_Å_xyz": "H 0.00 0.00 0.00; O -0.18 -0.49 -0.86; O 0.01 0.76 1.32; Ga -1.91 -1.03 -0.50; Ga 1.61 1.54 0.65; O 1.26 1.80 -1.19; O 2.56 0.05 0.14; Ga 0.66 -2.22 -1.13; O -2.43 -0.15 0.99; Ga -1.76 1.53 1.64; Ga 0.46 -0.39 2.81; Ga 2.22 0.44 -1.96; O -1.21 -2.73 -0.73; O 1.53 -2.76 0.46; O 1.80 -1.32 -2.34; O -0.54 -1.96 2.54; O -2.31 2.61 0.22", "H's_wavenumbers_cm⁻¹": [2856, 1228, 984], "of_which_the_images'_correction_in_r²SCAN_eV": 0.12}, {"charge": "0", "searched_without": "any start from the hydroxyl beside trapped electrons, which with one electron may be a form too, and the lowest", "starting_structures": "2, of which 1 trapped their charge elsewhere in the film and 1 gave electrons to the conduction band", "no_form": "r²SCAN found none here, and the hybrids weren't tried."}, {"charge": "−1", "searched_as": "H⁻ on metal", "starting_structures": "45, of which 7 went to another place or bonding and 3 gave electrons to the conduction band", "hydrogen_is": "H on metal", "hydrogen": [{"nearest_O_Å": 2.493, "its_metals": "Ga at 1.58 Å (3 O), Ga at 2.06 Å (5 O)", "Bader_charge_e": -0.43}], "from_the_chosen_site_Å": 2.69, "film's_change": {"furthest_move": "Ga by 0.86 Å", "move_over_0.5_Å": "3 Ga and 1 O", "bonds_broken": "3 Ga–O", "bonds_made": "3 Ga–O"}, "atoms_within_3.5_Å_xyz": "H 0.00 0.00 0.00; Ga -1.48 -0.50 0.27; Ga 0.70 -1.86 -0.53; O 0.05 1.19 2.19; O -0.85 -1.68 -1.68; O 1.31 2.18 -0.44; O -1.00 -2.34 0.64; O 1.94 -0.87 -1.56; Ga 2.39 0.88 -1.16; Ga 1.57 1.90 1.41; O 2.65 0.49 0.89; O -2.35 0.30 1.69; O -2.89 0.06 -0.90; O 1.66 -2.31 1.11; O -1.00 0.69 -2.90", "H's_wavenumbers_cm⁻¹": [1857, 924, 640], "highest_filled_Kohn–Sham_level_with_over_8%_on_H,_where_near_or_over_the_valence_edge_eV": {"HSE06": -3.26, "DD-PBE0": -4.53, "HISS": -4.23, "HSE06, relaxed": -3.33}, "of_which_the_images'_correction_in_r²SCAN_eV": 0.13, "to_add_for_a_free_energy_eV": {"for its H, against 0.05 bar of H₂": {"100 °C": 0.33}}}, {"charge": "−1", "searched_as": "a hydroxyl beside two trapped electrons", "starting_structures": "89, of which 22 went to another place or bonding, 5 gave electrons to the conduction band and 2 trapped their charge elsewhere in the film, but the structure given came from a search of the whole cell, whose runs are in that one's record", "hydrogen_is": "a hydroxyl", "hydrogen": [{"nearest_O_Å": 1.003, "next_O_Å": 1.61, "between_those_O_Å": 2.58, "nearest_O's_metals": "Ga at 1.85 Å (5 O), Ga at 2.01 Å (6 O)", "Bader_charge_e": 0.64}], "trapped_electrons": {"of_the_highest_filled_level": "Ga with 3 O has 23% (and gains 0.66 e), Ga with 4 O has 20% (and gains 0.57 e)", "closest_of_those_metals": "Ga–Ga at 2.41 Å, against 3.12 in the perfect film"}, "from_the_chosen_site_Å": 2.89, "film's_change": {"furthest_move": "O by 2.02 Å", "move_over_0.5_Å": "4 O and 5 Ga", "bonds_broken": "11 Ga–O", "bonds_made": "8 Ga–O"}, "atoms_within_3.5_Å_xyz": "H 0.00 0.00 0.00; O -0.29 -0.91 0.31; O 0.91 1.22 -0.54; Ga 2.10 0.02 -1.11; Ga -2.03 -1.50 0.17; Ga 0.37 -2.62 -0.51; O 2.48 -0.43 0.98; O 1.65 -1.71 -1.57; O -1.22 -2.50 -1.67; O -1.38 -0.16 -2.95; Ga 0.76 2.94 -1.20; Ga -2.06 0.97 2.36; Ga 2.33 0.89 2.23; O -2.94 -0.57 1.52; O -0.74 2.42 -2.28; Ga -0.43 -0.49 3.35; O -2.55 2.16 0.99", "H's_wavenumbers_cm⁻¹": [2926, 1233, 886], "trapped_electrons'_Kohn–Sham_level_eV": {"r²SCAN": -1.04, "HSE06": -1.79, "DD-PBE0": -2.93, "HISS": -2.45, "HSE06, relaxed": -1.8}, "of_which_the_images'_correction_in_r²SCAN_eV": 0.15}], "level_(+1/−1)_from_the_conduction_edge_eV": {"r²SCAN": -0.07, "HSE06": -0.27, "DD-PBE0": -0.8, "HISS": -0.66, "HSE06, relaxed": -0.3}, "that_level_with_each_form_at_−1_eV": {"searched as H⁻ on metal": {"r²SCAN": -0.07, "HSE06": -0.27, "DD-PBE0": -0.8, "HISS": -0.64, "HSE06, relaxed": -0.3}, "searched as a hydroxyl beside two trapped electrons": {"r²SCAN": -0.03, "HSE06": -0.27, "DD-PBE0": -0.8, "HISS": -0.66, "HSE06, relaxed": -0.3}}, "notes": ["At charge +1, the film doesn't go back once the defect is undone, but in r²SCAN stays 0.48 eV over where it began.", "In the second form at −1, the film doesn't go back once the defect is undone, but in r²SCAN stays 1.25 eV over where it began."], "note_on_the_runs": "A run of rough relaxations has up to four, with the time of all and the steps of the longest.", "run_times": ["rough r²SCAN relaxations of a search, in our DFT code, 33 runs (180 to 181 atoms): 59 to 601 s each on 8 vCPUs (AMD EPYC).", "relaxations with a learned potential, and not DFT, 2 runs (181 atoms): 7 to 9 s each on one shared H100.", "r²SCAN relaxation and single point, in our DFT code, 5 runs (180 to 181 atoms): 144 to 291 s each on 8 vCPUs (AMD EPYC).", "single points in HSE06, DD-PBE0, HISS, with the search for lower states, in our DFT code, 3 runs (180 to 181 atoms): 35 to 58 s each on one H200.", "HSE06 relaxation and single point, in our DFT code, 3 runs (180 to 181 atoms): 18 to 26 s each on one H200.", "r²SCAN force constants by finite differences, in our DFT code, 3 runs (181 atoms): 312 to 496 s each on 8 vCPUs (AMD EPYC).", "the molecule H₂ in each method, in our DFT code (2 atoms): 47 s on one H200.", "rough r²SCAN relaxations of a search, in our DFT code, 25 runs (180 to 181 atoms): 214 to 2,615 s each on 4 vCPUs (AMD EPYC, Intel Xeon).", "single points in HSE06, DD-PBE0, HISS, with the search for lower states, in our DFT code (181 atoms): 44 s on one H100.", "HSE06 relaxation and single point, in our DFT code (181 atoms): 24 s on one H100.", "rough r²SCAN relaxations of a search, in our DFT code (180 atoms): 8 s on one H200.", "r²SCAN relaxation and single point, in our DFT code (180 atoms): 11 s on one H200.", "single points in r²SCAN, HSE06, DD-PBE0, HISS, with the search for lower states, in our DFT code (180 atoms): 122 s on one H200.", "single points in HSE06, with the search for lower states, in our DFT code (180 atoms): 39 s on one H200."]}